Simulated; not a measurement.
{"formula": "HfZrZn", "space_group": "I4mm", "property": "electric field gradients and quadrupole couplings", "method": {"name": "r²SCAN", "program": "dft", "known_error": "In our tests on 74 crystals, 83 quadrupole couplings of various elements lay typically 10% from the measured ones, and within 25% four times in five, though small ones can be far off."}, "notes": ["The gradients are for atoms at rest. Vzz is the tensor's principal value of largest size. A coupling is the size of eQVzz/h, for the isotope's tabulated quadrupole moment Q (Stone, IAEA, INDC(NDS)-0833, 2021).", "Spin–orbit coupling is left out, which can move the gradients at and beside Hf. In our tests it moved some heavy elements' by next to nothing, and Bi's in Bi₂Se₃ by over half."], "caution": "Some of these results are doubtful; see the notes after them.", "values": {"sites": {"Hf": {"Vzz_1e21_V_per_m2": 0.11, "asymmetry": 0.0, "isotope": "177Hf", "quadrupole_coupling_size_MHz": 8.96, "highest_NQR_line_MHz": 1.92}, "Zr": {"Vzz_1e21_V_per_m2": -0.53, "asymmetry": 0.0, "isotope": "91Zr", "quadrupole_coupling_size_MHz": 2.27, "highest_NQR_line_MHz": 0.682}, "Zn": {"Vzz_1e21_V_per_m2": -1.12, "asymmetry": 0.0, "Vzz_axis": "along c", "isotope": "67Zn", "quadrupole_coupling_size_MHz": 3.3, "highest_NQR_line_MHz": 0.99}}}, "structure": {"cell": {"a": 3.26, "c": 11.277}, "sites": [["Hf", "2a", 0, 0, 0], ["Zr", "2a", 0, 0, 0.3145], ["Zn", "2a", 0, 0, 0.6536]], "relaxed_in": "r²SCAN", "starting_structure": "a calculated one from the Alexandria database"}, "ground_state": {"method": "r²SCAN", "program": "dft", "energy_above_hull_meV_per_atom": 17, "magnetic_order": "none"}, "notes_on_the_results": {"notes": ["At Hf and Zr, a coarser mesh of k-points may change the gradient by up to a quarter, or by 0.04 × 10²¹ V/m² where it is small."]}, "run_times": {"this_property": ["r²SCAN single point with electric field gradients (3 atoms, 18,000 k-points): 28 s on 16 vCPUs (AMD EPYC).", "r²SCAN single point with electric field gradients (3 atoms, 6,561 k-points): 34 s on 4 vCPUs (AMD EPYC).", "Together these used 9.7 vCPU-minutes."]}}